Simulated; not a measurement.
{"material": "amorphous Si₄₅Ba₃₀B₁₈La₇ oxide", "nominal_atomic_percent": {"B": 6.99, "Ba": 11.65, "La": 2.72, "O": 61.17, "Si": 17.48}, "how_its_cells_were_made": "The learned potential PET-MAD-S 1.6 cooled 6 melts of about 102 atoms (starting temperature 4000 to 4500 K) at 110 to 120 K/ps, with its pressure corrected to DFT's, to 45% of their starting temperature, and then to 300 K in a few ps. VASP, in r²SCAN+rVV10 without spin, then relaxed each glass's atoms and volume at 0 K. Springs kept the hot anions from pairing. So fast a quench leaves more disorder than a real glass has, and the composition may really crystallise or unmix.", "cell": "Number 3 of 6. One cell's values scatter about the glass's.", "atoms_in_the_cell": {"B": 7, "Ba": 11, "La": 3, "O": 60, "Si": 17}, "structure": {"method": "A learned potential's quench, last relaxed in r²SCAN+rVV10 by our DFT code.", "cubic_cell_side_angstrom": 11.399, "positions_angstrom": {"B": [[9.62, 2.16, 4.59], [5.42, 5.07, 0.81], [4.49, 2.41, 7.7], [10.13, 8.33, 1.21], [9.82, 6.32, 7.7], [7.62, 0.52, 5.64], [2.19, 0.16, 2.41]], "Ba": [[0.79, 3.48, 2.75], [2.96, 7.71, 1.23], [10.26, 9.15, 8.87], [7.54, 9.52, 2.31], [4.72, 9.9, 8.54], [7.49, 3.77, 6.42], [4.36, 1.16, 0.36], [7.42, 2.51, 2.34], [8.39, 6.04, 11.35], [10.48, 6.9, 4.52], [2.09, 6.49, 7.85]], "La": [[10.39, 0.0, 0.56], [4.41, 1.54, 4.73], [11.11, 11.25, 5.5]], "O": [[1.48, 6.04, 2.86], [4.54, 5.46, 1.96], [9.95, 10.46, 2.83], [3.18, 10.71, 10.44], [6.66, 6.37, 6.7], [9.7, 9.17, 6.07], [6.1, 5.82, 4.19], [3.93, 1.11, 7.44], [2.97, 7.75, 4.13], [5.15, 8.05, 5.46], [10.77, 4.85, 0.63], [7.67, 7.92, 4.83], [4.49, 5.42, 9.06], [1.79, 11.23, 8.22], [2.45, 4.04, 9.83], [10.28, 0.23, 7.7], [1.96, 0.88, 5.75], [9.58, 8.9, 0.09], [11.34, 3.32, 9.82], [6.91, 1.87, 10.39], [6.59, 1.34, 5.18], [0.46, 10.56, 10.37], [8.98, 1.08, 5.28], [7.38, 8.81, 7.29], [5.49, 6.34, 11.36], [7.54, 10.51, 5.1], [5.24, 3.38, 3.52], [8.96, 3.27, 4.2], [8.95, 3.32, 10.93], [8.7, 2.33, 8.5], [0.53, 9.32, 4.24], [4.52, 2.7, 9.07], [3.69, 7.74, 9.91], [0.09, 8.79, 1.56], [6.67, 4.6, 1.17], [3.02, 10.47, 2.12], [0.84, 11.23, 2.36], [3.0, 8.78, 6.7], [4.86, 3.15, 6.69], [1.65, 2.45, 7.9], [8.06, 0.31, 0.77], [8.58, 11.36, 9.63], [10.94, 1.92, 4.38], [1.35, 6.08, 5.51], [6.08, 10.78, 10.62], [10.94, 2.21, 0.81], [2.65, 1.39, 2.63], [3.98, 10.17, 4.53], [6.18, 7.47, 9.11], [11.0, 6.77, 8.18], [1.81, 1.49, 10.33], [4.61, 4.02, 11.38], [8.67, 6.86, 8.53], [3.53, 5.18, 4.36], [9.45, 7.52, 2.03], [7.2, 4.36, 9.22], [5.05, 8.89, 2.38], [5.35, 0.17, 2.75], [9.48, 5.64, 6.62], [7.62, 0.37, 7.15]], "Si": [[2.27, 1.06, 7.28], [2.28, 6.25, 4.22], [10.56, 3.48, 11.28], [4.46, 10.24, 2.93], [1.81, 11.26, 9.88], [3.66, 8.71, 5.26], [6.34, 7.03, 5.22], [8.12, 9.2, 5.84], [4.93, 6.76, 9.91], [1.42, 2.83, 9.47], [7.87, 3.05, 9.74], [7.25, 7.29, 7.91], [8.84, 0.73, 8.15], [0.04, 9.82, 2.83], [7.36, 0.3, 10.71], [4.11, 4.06, 9.86], [4.87, 4.93, 3.46]]}}, "density": {"method": "The volume that VASP's r²SCAN+rVV10 gave after the learned potential's quench.", "known_error": "It was 4% from the measured density (root mean square) in 45 oxide glasses and dense films.", "g_per_cm3": 3.86}, "thermal_conductivity": {"method": "Calculated by the harmonic theory of Allen and Feldman, in r²SCAN+rVV10 without spin, by our plane-wave PAW DFT code. That relaxed the cell's atoms again at its volume, to 0.003 eV/Å, and found its force constants by perturbation theory, at 500 eV and Γ. They were interpolated to 4×4×4 wavevectors, with the long-ranged forces of the Born charges. A mode's diffusivity sums its couplings to the others by the heat flux, and we gave that sum's delta function a Gaussian's standard deviation of 1.3 meV, which is four spacings of the lower half of the modes. The modes have Bose–Einstein statistics, and the structure is frozen at every temperature. Anharmonicity, the long free paths of sound waves, any electrons' heat and a film's interfaces are left out.", "known_error": "It usually reads low, and it failed its check on films. For about 55 bulk oxide glasses at room temperature, it gave a median 0.8 of the measured value, and 0.65 to 1.1 for eight in ten. About a quarter of those were measured as diffusivities, which we multiplied by our own heat capacities. For 19 oxide and nitride films the median was 0.8 too, but that range was 0.5 to 1.6, and it predicted the changes between one laboratory's films no better than assuming none. In–Zn and In–Ga–Zn oxides read 0.45 to 0.75, and no oxide of Hf or Zr could be checked. Other temperatures are nearly unchecked, and the cold values can be much lower still, as Si₃N₄'s was at 100 K.", "at_300_k_w_per_m_k": 0.441, "along_x_y_and_z_at_300_k_w_per_m_k": [0.46, 0.403, 0.459], "by_temperature_w_per_m_k": {"100 K": 0.276, "150 K": 0.341, "200 K": 0.385, "250 K": 0.416, "300 K": 0.441, "400 K": 0.475, "500 K": 0.498, "600 K": 0.513}}, "dielectric_response": {"method": "Perturbation theory in r²SCAN+rVV10 by our DFT code, on a shifted 2×2×2 mesh, with the ions' part from the harmonic modes at Γ. One soft mode can dominate that part in a cell.", "known_error": "These weren't themselves checked against measurements. In 356 oxide cells both constants were a median 2% above those of a method in VASP, whose static constant erred by about 25% against measured oxides. That one was 1.6 to 1.8 times too high for five of nine films with much La or Zr, and only 0.4 to 0.6 of the four highest measured constants, those of Nb₂O₅, SrTa₂O₆, LaLuO₃ and a bismuth borate.", "electronic_dielectric_constant": 2.72, "static_dielectric_constant": 8.64, "mean_born_charges_e": {"B": 2.17, "Ba": 2.63, "La": 3.84, "O": -1.79, "Si": 3.04}}, "run_times": ["r²SCAN+rVV10 relaxation, perturbation theory with a field and Allen–Feldman sums in our DFT code (98 atoms): 453 s on 16 vCPUs (AMD EPYC)."]}